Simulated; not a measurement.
{"subject": "Diffusion of F as an interstitial along the Σ3 (111)[1-10] symmetric tilt boundary of NiSi2 (fluorite)", "series": ["Interstitials diffusing along the Σ3 (111)[1-10] symmetric tilt boundary of NiSi2 (fluorite), in which the moving element changes", "Diffusion of F as an interstitial along grain boundaries of NiSi2 (fluorite), in which the boundary changes"], "method": "Plane-wave PAW r²SCAN, at a cutoff of 570 eV, with no spin–orbit coupling, zero-point energy, tunnelling or entropy. The periodic cell has 210 sites and one defect, 10.1 Å from its images. Its size is fixed, as are the atoms at its second boundary, 16.4 Å away. The perfect crystal's cell has 96 sites, and meshes that are about as dense. A learned potential proposed the defect's forms and the hops between them, some of several atoms at once, within about 4.5 Å of the boundary. An optimiser of ours then relaxed on r²SCAN's forces the forms that might be lowest, and the forms and saddles of the lowest routes, aiming at 0.03 eV/Å, on 4 k-points and with a Gaussian smearing of 0.25 eV. Those runs had no spin. Hops in which atoms pass from site to site in a ring round the cell, or that take an antisite about half its width from the rest of the defect, were left out. Each relaxed hop was traced from end to end, in steps that move no atom by more than about 1 Å, so a short one may have no points but its ends and its top. No frequencies were calculated. Each energy is a single point on 21 k-points, with a search for lower electronic states, extrapolated from a smearing of 0.15 eV. There the program solves a few k-points and interpolates to the rest, and the search's trials take a coarser mesh. The other methods are such single points on r²SCAN's deciding structures, on 21 k-points, scaled to their own volume of NiSi2: PBEsol (510 eV, lengths × 1.0007) and RPBE (510 eV, lengths × 1.0174). Lengths, charges and moments are r²SCAN's. A route is a chain of hops that carries F on without end, at least partly along the named direction, and its migration barrier is its highest point over that defect's lowest form. Each migration barrier counts from the lowest state in its own cell, so where the boundary binds the mover it can have a higher one than the crystal and still carry more.", "known_errors": "In random cases without a gap, a second search, twice as hard and on another potential, changed the easiest direction's value by 0.03 eV on average (2% of the mean value), and by over 0.1 eV in 4 of 32, and the other direction's by 0.02 eV on average (1% of the mean value), and by over 0.1 eV in 3 of 32. In tests, mostly of metals' grain boundaries, a new search in a cell of about twice the area changed the easiest direction's value by 0.15 eV on average (8% of the mean value), and by over 0.1 eV in 7 of 12, and the other direction's by 0.13 eV on average (6% of the mean value), and by over 0.1 eV in 3 of 11. One ordered boundary or interface at 0 K isn't a real one, which is more disordered and has many routes. ", "lab_check": "Too few measurements could be compared to pass or fail our migration barriers in conducting compounds. The mean error of r²SCAN was 1.56 eV for 3 loosely measured activation energies of guests in films of TiN (205% of their size, with all of ours too high). Such measurements disagree widely, and a film may have open gaps between its grains.", "clean_boundary": {"method": "r²SCAN", "crystal": "fluorite", "sigma": 3, "disorientation_deg": 60.0, "energy_J_m2": 0.639, "excess_volume_A": 0.82, "work_of_separation_J_m2": 1.59, "roomiest_hole_radius_A": 2.51, "roomiest_hole_radius_in_the_bulk_A": 2.33, "repeat_in_coincidence_cells": 1, "found_by": "A search of 7,980 trials on interatomic potentials, ranked by the learned PET-MAD, varied the grains' slide, the boundary's number of atoms and its repeat, at the crystal's composition. r²SCAN relaxed the lowest candidates, and this is the lowest of those that ended soundly, or the simplest that ties with it."}, "doubts": ["Some of these results are doubtful; see the notes after them."], "in_the_perfect_crystal": [{"defect": "F as an interstitial", "searched": {"PET-MAD": {"starts": 23, "forms": 2, "paths": 15}, "r²SCAN": {"forms": 2, "paths": 3, "further_tops_looked_at": 4}}, "forms": [{"form": "A", "F": {"neighbours_A": {"Si": [2.35, 2.35, 2.35, 2.35, 2.35, 2.35, 2.35, 2.35], "Ni": [2.76, 2.76, 2.76, 2.76, 2.76, 2.76]}, "next_atom_beyond_those_A": 4.48, "Voronoi_volume_A3": 10.1, "Bader_charge_e": -0.89}, "over_the_lowest_form_eV": {"r²SCAN": 0.0}}, {"form": "B", "F": {"neighbours_A": {"Si": [1.77, 1.78], "Ni": [2.04]}, "next_atom_beyond_those_A": 2.53, "Voronoi_volume_A3": 12.3, "Bader_charge_e": -1.0}, "over_the_lowest_form_eV": {"r²SCAN": 0.82}}], "main_hops": [{"hop": 1, "between_forms": ["B", "B"], "atoms_that_move_A": [["F", 1.96], ["Si", 0.89]], "F_at_the_top": {"neighbours_A": {"Si": [1.74, 1.91], "Ni": [2.16]}, "next_atom_beyond_those_A": 2.5, "Voronoi_volume_A3": 11.3, "Bader_charge_e": -1.0}, "top_over_its_two_ends_eV": {"r²SCAN": [0.15, 0.15]}, "top_over_the_lowest_form_eV": {"r²SCAN": 0.98}}], "lowest_route_in_any_direction": {"hops_in_a_repeat": 2, "repeat_A": 3.8, "highest_hop": 1, "migration_barrier_eV": {"r²SCAN": 0.98, "PBEsol": 1.16, "RPBE": 0.91}}}], "at_the_boundary": [{"defect": "F as an interstitial", "searched": {"PET-MAD": {"starts": 54, "forms": 10, "paths": 60}, "r²SCAN": {"forms": 7, "paths": 6, "further_tops_looked_at": 23}}, "forms": [{"form": "A", "F": {"height_A": 0.0, "neighbours_A": {"Si": [1.72]}, "next_atom_beyond_those_A": 2.43, "Voronoi_volume_A3": 16.9, "Bader_charge_e": -0.9}, "atoms_between_sites": ["F", "Si", "Si"], "host_atoms_well_off_their_sites": 2, "over_the_lowest_form_eV": {"r²SCAN": 0.0}}, {"form": "B", "F": {"height_A": 0.0, "neighbours_A": {"Si": [1.71]}, "next_atom_beyond_those_A": 2.44, "Voronoi_volume_A3": 16.9, "Bader_charge_e": -0.9}, "atoms_between_sites": ["F", "Si", "Si"], "host_atoms_well_off_their_sites": 2, "over_the_lowest_form_eV": {"r²SCAN": 0.0}}, {"form": "C", "F": {"height_A": 0.55, "neighbours_A": {"Si": [1.72], "Ni": [1.95]}, "next_atom_beyond_those_A": 2.53, "Voronoi_volume_A3": 15.8, "Bader_charge_e": -0.89}, "over_the_lowest_form_eV": {"r²SCAN": 0.55}}, {"form": "D", "F": {"height_A": 0.09, "neighbours_A": {"Si": [1.73]}, "next_atom_beyond_those_A": 2.55, "Voronoi_volume_A3": 13.8, "Bader_charge_e": -0.93}, "over_the_lowest_form_eV": {"r²SCAN": 0.9}}, {"form": "E", "F": {"height_A": 0.0, "neighbours_A": {"Ni": [2.04, 2.04]}, "next_atom_beyond_those_A": 2.49, "Voronoi_volume_A3": 15.2, "Bader_charge_e": -0.75}, "over_the_lowest_form_eV": {"r²SCAN": 0.96}}], "main_hops": [{"hop": 1, "between_forms": ["E", "C"], "atoms_that_move_A": [["F", 0.93]], "F_at_the_top": {"height_A": 0.08, "neighbours_A": {"Ni": [2.02, 2.12], "Si": [2.21, 2.39]}, "next_atom_beyond_those_A": 2.71, "Voronoi_volume_A3": 15.2, "Bader_charge_e": -0.77}, "top_over_its_two_ends_eV": {"r²SCAN": [0.02, 0.42]}, "top_over_the_lowest_form_eV": {"r²SCAN": 0.97}}, {"hop": 2, "between_forms": ["C", "D"], "atoms_that_move_A": [["F", 1.83]], "F_at_the_top": {"height_A": 0.26, "neighbours_A": {"Si": [1.75]}, "next_atom_beyond_those_A": 2.45, "Voronoi_volume_A3": 14.5, "Bader_charge_e": -0.91}, "top_over_its_two_ends_eV": {"r²SCAN": [0.51, 0.16]}, "top_over_the_lowest_form_eV": {"r²SCAN": 1.05}}, {"hop": 3, "between_forms": ["C", "D"], "atoms_that_move_A": [["F", 1.77]], "F_at_the_top": {"height_A": 0.26, "neighbours_A": {"Si": [1.75]}, "next_atom_beyond_those_A": 2.45, "Voronoi_volume_A3": 14.5, "Bader_charge_e": -0.91}, "top_over_its_two_ends_eV": {"r²SCAN": [0.51, 0.16]}, "top_over_the_lowest_form_eV": {"r²SCAN": 1.06}}], "lowest_route_along_[1-10]": {"hops_in_a_repeat": 4, "repeat_A": {"[1-10]": 1.9, "[11-2]": 3.3}, "highest_hop": 3, "migration_barrier_eV": {"r²SCAN": 1.06, "PBEsol": 0.98, "RPBE": 1.03}}, "lowest_route_along_[11-2]": {"hops_in_a_repeat": 4, "repeat_A": {"[1-10]": 1.9, "[11-2]": 3.3}, "highest_hop": 3, "migration_barrier_eV": {"r²SCAN": 1.06, "PBEsol": 0.98, "RPBE": 1.03}}}], "result": {"in the perfect crystal": {"migration_barrier_eV": {"r²SCAN": 0.98, "PBEsol": 1.16, "RPBE": 0.91}}, "along [1-10]": {"migration_barrier_eV": {"r²SCAN": 1.06, "PBEsol": 0.98, "RPBE": 1.03}}, "along [11-2]": {"migration_barrier_eV": {"r²SCAN": 1.06, "PBEsol": 0.98, "RPBE": 1.03}}, "segregation_energy_eV_negative_if_bound": {"r²SCAN": -2.1, "PBEsol": -1.84, "RPBE": -2.04}, "easiest_top_over_the_lowest_state_in_the_perfect_crystal_eV": {"r²SCAN": -1.05, "PBEsol": -0.87, "RPBE": -1.01}, "easiest_direction_less_the_perfect_crystal_eV": {"r²SCAN": 0.08, "PBEsol": -0.18, "RPBE": 0.13}, "agreement": "The methods disagree on the sign. In PBEsol the migration barrier is lower along the boundary. In r²SCAN and RPBE the migration barrier is higher along the boundary. They span 0.31 eV, or 172% of the largest.", "with_the_segregation_energy_counted": {"about": "That difference plus the segregation energy is the change in the activation energy of the flux that this defect carries, while it's dilute and in equilibrium with the perfect crystal. A strongly bound one soon fills its sites, and then gains less. Another defect may carry more.", "easiest_direction_less_the_perfect_crystal_eV": {"r²SCAN": -2.02, "PBEsol": -2.02, "RPBE": -1.91}, "agreement": "The methods agree on the sign. In r²SCAN, PBEsol and RPBE that flux has a lower activation energy along the boundary. They span 0.11 eV, or 5% of the largest."}, "log10_rates": {"about": "The common logarithm of (kT/h) exp(−E/kT), per second, with that migration barrier as E. The prefactor is assumed, and entropies and correlation are left out, so it may be off by a few powers of ten. It's for a defect that is already there.", "at_100_C": {"easiest direction": {"r²SCAN": -1.4, "PBEsol": -0.3, "RPBE": -1.0, "spread": 1.1}, "perfect crystal": {"r²SCAN": -0.3, "PBEsol": -2.8, "RPBE": 0.6, "spread": 3.4}}, "at_400_C": {"easiest direction": {"r²SCAN": 5.2, "PBEsol": 5.8, "RPBE": 5.4, "spread": 0.6}, "perfect crystal": {"r²SCAN": 5.8, "PBEsol": 4.5, "RPBE": 6.3, "spread": 1.8}}}}, "structures": {"of": "F as an interstitial, at the boundary, relaxed in r²SCAN", "cell_A": [[9.5214, -3.2983, 0.0], [7.6171, 6.5966, 0.0], [0.0, 0.0, 32.7343]], "boundary_at_z_A": 16.37, "symbols": "Si Si Si Si Si Si Si Si Si Si Si Si Si Si Ni Si Si Ni Si Si Ni Si Si Ni Si Si Ni Si Si Ni Si Si Ni Si Si Ni Si Si Ni Si Si Ni Ni Si Si Ni Si Si Ni Si Si Ni Si Si Ni Si Si Ni Si Si Ni Si Si Ni Si Si Ni Si Si Ni Ni Si Si Ni Si Si Ni Si Si Ni Si Si Ni Si Si Ni Si Si Ni Si Si Ni Si Si Ni Si Si Ni Ni Si Si Ni Si Si Ni Si Si Ni Si Si Ni Si Si Ni Si Si Ni Si Si Ni Si Si Ni Si Si Ni Ni Si Si Ni Si Si Ni Si Si Ni Si Si Ni Si Si Ni Si Si Ni Si Si Ni Si Si Ni Si Si Ni Ni Si Si Ni Si Si Ni Si Si Ni Si Si Ni Si Si Ni Si Si Ni Si Si Ni Si Si Ni Si Si Ni Ni Si Si Ni Si Si Ni Si Si Ni Si Si Ni Si Si Ni Si Si Ni Si Si Ni Si Si Ni Si Si Ni F", "lowest_form_A": [[1.9, 0.0, 1.2], [1.9, 0.0, 31.53], [5.71, 0.0, 1.2], [5.71, 0.0, 31.53], [7.62, 3.3, 1.2], [7.62, 3.3, 31.53], [9.52, 0.0, 1.2], [9.52, 0.0, 31.53], [11.43, 3.3, 1.2], [11.43, 3.3, 31.53], [13.33, -0.0, 1.2], [13.33, -0.0, 31.53], [15.23, 3.3, 1.2], [15.23, 3.3, 31.53], [1.9, 2.2, 2.08], [3.81, 1.1, 2.65], [1.91, 2.2, 4.31], [3.81, 1.1, 5.1], [1.91, -0.0, 5.82], [3.81, 1.1, 7.41], [1.9, -0.01, 8.16], [1.91, 2.19, 8.93], [1.91, -0.01, 10.5], [1.91, 2.18, 11.22], [3.81, 1.09, 12.07], [1.91, 2.13, 13.63], [3.84, 1.07, 14.34], [2.91, 0.65, 16.37], [0.59, 1.17, 16.37], [3.84, 1.07, 18.4], [1.92, 2.13, 19.11], [3.82, 1.09, 20.66], [1.91, 2.18, 21.51], [1.91, -0.01, 22.23], [1.91, 2.19, 23.8], [1.9, -0.01, 24.58], [3.81, 1.1, 25.33], [1.9, -0.0, 26.92], [3.81, 1.1, 27.63], [1.9, 2.2, 28.43], [3.81, 1.1, 30.08], [1.9, 2.2, 30.66], [5.71, 2.2, 2.08], [7.62, 1.1, 2.65], [5.71, 2.2, 4.3], [7.62, 1.1, 5.11], [5.72, 0.0, 5.82], [7.62, 1.1, 7.41], [5.71, 0.0, 8.17], [5.72, 2.2, 8.95], [5.72, 0.0, 10.51], [5.72, 2.19, 11.26], [7.62, 1.09, 12.06], [5.72, 2.18, 13.7], [7.64, 1.08, 14.3], [5.74, -0.03, 15.16], [5.74, -0.03, 17.58], [7.64, 1.08, 18.44], [5.72, 2.18, 19.04], [7.62, 1.09, 20.68], [5.72, 2.19, 21.47], [5.72, 0.0, 22.22], [5.72, 2.2, 23.79], [5.71, 0.0, 24.56], [7.62, 1.1, 25.33], [5.71, -0.0, 26.91], [7.62, 1.1, 27.63], [5.71, 2.2, 28.43], [7.62, 1.1, 30.08], [5.71, 2.2, 30.66], [7.62, 5.5, 2.08], [9.52, 4.4, 2.65], [7.62, 5.5, 4.31], [9.52, 4.39, 5.1], [7.62, 3.3, 5.83], [9.52, 4.39, 7.4], [7.62, 3.29, 8.18], [7.62, 5.49, 8.94], [7.62, 3.3, 10.52], [7.63, 5.49, 11.24], [9.53, 4.44, 12.1], [7.62, 5.48, 13.69], [9.54, 4.36, 14.35], [7.6, 3.28, 15.16], [7.6, 3.28, 17.57], [9.54, 4.36, 18.39], [7.62, 5.48, 19.05], [9.54, 4.44, 20.64], [7.63, 5.49, 21.49], [7.62, 3.3, 22.21], [7.62, 5.49, 23.8], [7.62, 3.29, 24.56], [9.52, 4.39, 25.33], [7.62, 3.3, 26.91], [9.52, 4.39, 27.63], [7.62, 5.5, 28.43], [9.52, 4.4, 30.08], [7.62, 5.5, 30.66], [9.52, 2.2, 2.08], [11.43, 1.1, 2.65], [9.52, 2.2, 4.31], [11.43, 1.1, 5.11], [9.52, 0.0, 5.83], [11.43, 1.1, 7.41], [9.52, 0.01, 8.19], [9.53, 2.21, 8.97], [9.53, 0.01, 10.53], [9.53, 2.23, 11.29], [11.44, 1.07, 12.04], [9.54, 2.2, 13.72], [11.43, 1.05, 14.26], [9.54, 0.02, 15.14], [9.54, 0.02, 17.6], [11.43, 1.05, 18.48], [9.54, 2.2, 19.02], [11.44, 1.07, 20.7], [9.53, 2.23, 21.44], [9.53, 0.01, 22.2], [9.53, 2.21, 23.77], [9.53, 0.01, 24.54], [11.43, 1.1, 25.32], [9.52, 0.0, 26.9], [11.43, 1.1, 27.63], [9.52, 2.19, 28.43], [11.42, 1.1, 30.08], [9.52, 2.2, 30.66], [11.43, 5.5, 2.08], [13.33, 4.4, 2.66], [11.43, 5.5, 4.31], [13.33, 4.39, 5.11], [11.43, 3.3, 5.83], [13.33, 4.39, 7.41], [11.43, 3.29, 8.18], [11.43, 5.5, 8.93], [11.44, 3.29, 10.52], [11.44, 5.5, 11.23], [13.33, 4.4, 12.05], [11.43, 5.48, 13.64], [13.33, 4.38, 14.28], [11.48, 3.22, 15.16], [11.47, 3.22, 17.58], [13.34, 4.38, 18.46], [11.44, 5.48, 19.1], [13.33, 4.4, 20.69], [11.44, 5.5, 21.5], [11.44, 3.29, 22.21], [11.43, 5.5, 23.8], [11.43, 3.29, 24.56], [13.33, 4.39, 25.32], [11.43, 3.3, 26.91], [13.33, 4.39, 27.63], [11.43, 5.49, 28.43], [13.33, 4.4, 30.08], [11.42, 5.5, 30.66], [13.33, 2.2, 2.08], [15.23, 1.1, 2.65], [13.33, 2.2, 4.31], [15.24, 1.1, 5.1], [13.33, -0.0, 5.83], [15.24, 1.1, 7.41], [13.34, -0.0, 8.18], [13.34, 2.2, 8.94], [13.34, -0.01, 10.52], [13.34, 2.19, 11.26], [15.25, 1.1, 12.06], [13.33, 2.17, 13.68], [15.23, 1.08, 14.29], [13.32, -0.01, 15.16], [13.32, -0.01, 17.58], [15.23, 1.08, 18.45], [13.33, 2.17, 19.05], [15.25, 1.1, 20.68], [13.34, 2.19, 21.48], [13.34, -0.01, 22.21], [13.34, 2.2, 23.79], [13.34, -0.0, 24.56], [15.24, 1.1, 25.33], [13.33, -0.0, 26.91], [15.24, 1.1, 27.63], [13.33, 2.2, 28.43], [15.23, 1.1, 30.08], [13.33, 2.2, 30.66], [15.23, 5.5, 2.08], [17.14, 4.4, 2.66], [15.24, 5.5, 4.31], [17.14, 4.4, 5.11], [15.24, 3.3, 5.83], [17.14, 4.4, 7.41], [15.24, 3.3, 8.18], [15.24, 5.5, 8.93], [15.24, 3.29, 10.52], [15.23, 5.5, 11.24], [17.14, 4.38, 12.04], [15.2, 5.5, 13.64], [17.06, 4.39, 14.28], [15.2, 3.26, 15.16], [15.2, 3.26, 17.58], [17.06, 4.39, 18.46], [15.2, 5.5, 19.1], [17.14, 4.39, 20.7], [15.23, 5.5, 21.5], [15.24, 3.29, 22.22], [15.24, 5.5, 23.8], [15.24, 3.3, 24.56], [17.14, 4.4, 25.32], [15.24, 3.3, 26.91], [17.14, 4.4, 27.62], [15.23, 5.5, 28.43], [17.14, 4.4, 30.08], [15.23, 5.5, 30.66], [2.44, -1.0, 16.37]], "top_of_the_easiest_route_A": [[1.9, 0.0, 1.2], [1.9, 0.0, 31.53], [5.71, 0.0, 1.2], [5.71, 0.0, 31.53], [7.62, 3.3, 1.2], [7.62, 3.3, 31.53], [9.52, 0.0, 1.2], [9.52, 0.0, 31.53], [11.43, 3.3, 1.2], [11.43, 3.3, 31.53], [13.33, 0.0, 1.2], [13.33, 0.0, 31.53], [15.23, 3.3, 1.2], [15.23, 3.3, 31.53], [1.9, 2.2, 2.08], [3.81, 1.11, 2.65], [1.9, 2.22, 4.31], [3.8, 1.12, 5.11], [1.9, 0.02, 5.83], [3.8, 1.14, 7.41], [1.91, 0.04, 8.18], [1.9, 2.24, 8.95], [1.9, 0.05, 10.53], [1.91, 2.25, 11.26], [3.82, 1.16, 12.02], [1.85, 2.29, 13.71], [3.74, 1.19, 14.24], [1.87, 0.05, 15.15], [1.9, -0.09, 17.56], [3.8, 0.97, 18.47], [1.9, 2.09, 19.03], [3.8, 1.01, 20.7], [1.9, 2.11, 21.49], [1.9, -0.08, 22.21], [1.9, 2.13, 23.8], [1.9, -0.06, 24.56], [3.8, 1.03, 25.33], [1.9, -0.04, 26.91], [3.8, 1.06, 27.64], [1.9, 2.16, 28.43], [3.81, 1.1, 30.08], [1.9, 2.2, 30.66], [5.71, 2.2, 2.08], [7.62, 1.1, 2.65], [5.71, 2.22, 4.3], [7.62, 1.12, 5.1], [5.71, 0.02, 5.82], [7.62, 1.13, 7.41], [5.71, 0.04, 8.16], [5.71, 2.24, 8.91], [5.71, 0.04, 10.51], [5.71, 2.25, 11.2], [7.62, 1.15, 12.0], [5.7, 2.26, 13.58], [7.61, 1.14, 14.22], [5.84, 0.14, 15.28], [5.76, -0.24, 17.69], [7.62, 0.98, 18.47], [5.7, 2.08, 19.04], [7.62, 1.01, 20.7], [5.71, 2.11, 21.49], [5.71, -0.08, 22.22], [5.71, 2.13, 23.8], [5.71, -0.06, 24.56], [7.61, 1.04, 25.33], [5.71, -0.04, 26.91], [7.61, 1.06, 27.63], [5.71, 2.16, 28.43], [7.62, 1.1, 30.08], [5.71, 2.2, 30.66], [7.62, 5.5, 2.08], [9.52, 4.4, 2.65], [7.62, 5.52, 4.3], [9.52, 4.42, 5.1], [7.62, 3.32, 5.81], [9.52, 4.44, 7.4], [7.62, 3.34, 8.15], [7.62, 5.54, 8.94], [7.62, 3.36, 10.5], [7.61, 5.54, 11.24], [9.52, 4.45, 12.05], [7.6, 5.54, 13.7], [9.51, 4.45, 14.28], [7.61, 3.33, 15.14], [7.61, 3.19, 17.57], [9.51, 4.3, 18.44], [7.6, 5.39, 19.02], [9.51, 4.32, 20.68], [7.61, 5.41, 21.48], [7.61, 3.22, 22.21], [7.61, 5.43, 23.79], [7.61, 3.24, 24.56], [9.51, 4.34, 25.33], [7.61, 3.26, 26.91], [9.52, 4.36, 27.63], [7.61, 5.46, 28.43], [9.52, 4.4, 30.08], [7.62, 5.5, 30.66], [9.52, 2.2, 2.08], [11.43, 1.11, 2.65], [9.52, 2.22, 4.3], [11.42, 1.12, 5.1], [9.52, 0.02, 5.82], [11.42, 1.14, 7.41], [9.52, 0.03, 8.18], [9.52, 2.24, 8.92], [9.52, 0.05, 10.52], [9.52, 2.26, 11.21], [11.41, 1.16, 12.04], [9.49, 2.27, 13.66], [11.38, 1.19, 14.26], [9.49, 0.06, 15.16], [9.51, -0.09, 17.57], [11.4, 1.0, 18.47], [9.51, 2.1, 19.04], [11.42, 1.02, 20.7], [9.51, 2.12, 21.49], [9.52, -0.08, 22.22], [9.52, 2.14, 23.8], [9.52, -0.06, 24.56], [11.42, 1.04, 25.33], [9.52, -0.04, 26.91], [11.42, 1.06, 27.64], [9.52, 2.16, 28.43], [11.42, 1.1, 30.09], [9.52, 2.2, 30.66], [11.43, 5.5, 2.08], [13.33, 4.4, 2.65], [11.42, 5.52, 4.3], [13.33, 4.42, 5.1], [11.42, 3.32, 5.82], [13.33, 4.43, 7.4], [11.43, 3.34, 8.17], [11.43, 5.54, 8.95], [11.42, 3.36, 10.52], [11.43, 5.56, 11.26], [13.33, 4.47, 12.08], [11.42, 5.58, 13.75], [13.32, 4.47, 14.33], [11.4, 3.35, 15.18], [11.43, 3.2, 17.59], [13.33, 4.23, 18.53], [11.41, 5.37, 19.06], [13.33, 4.3, 20.74], [11.42, 5.41, 21.5], [11.42, 3.21, 22.22], [11.42, 5.43, 23.8], [11.42, 3.24, 24.57], [13.32, 4.34, 25.33], [11.42, 3.26, 26.91], [13.32, 4.36, 27.63], [11.42, 5.46, 28.43], [13.33, 4.4, 30.08], [11.42, 5.5, 30.66], [13.33, 2.2, 2.07], [15.23, 1.11, 2.65], [13.32, 2.22, 4.3], [15.23, 1.12, 5.1], [13.32, 0.03, 5.82], [15.23, 1.14, 7.4], [13.32, 0.05, 8.17], [13.33, 2.25, 8.95], [13.32, 0.06, 10.52], [13.32, 2.27, 11.27], [15.23, 1.15, 12.04], [13.3, 2.28, 13.72], [15.21, 1.14, 14.27], [13.26, 0.14, 15.13], [13.29, -0.06, 17.57], [15.22, 0.98, 18.45], [13.32, 2.06, 19.08], [15.23, 1.01, 20.68], [13.33, 2.1, 21.52], [13.32, -0.09, 22.22], [13.33, 2.13, 23.81], [13.32, -0.07, 24.57], [15.23, 1.04, 25.33], [13.32, -0.04, 26.92], [15.23, 1.06, 27.63], [13.32, 2.16, 28.43], [15.23, 1.1, 30.08], [13.33, 2.2, 30.66], [15.24, 5.5, 2.08], [17.14, 4.4, 2.65], [15.23, 5.52, 4.3], [17.14, 4.42, 5.11], [15.23, 3.32, 5.82], [17.14, 4.43, 7.41], [15.23, 3.33, 8.17], [15.23, 5.53, 8.93], [15.23, 3.34, 10.52], [15.23, 5.54, 11.22], [17.13, 4.44, 12.05], [15.23, 5.53, 13.66], [17.12, 4.44, 14.28], [15.22, 3.34, 15.18], [15.22, 3.2, 17.58], [17.14, 4.3, 18.44], [15.25, 5.37, 19.08], [17.14, 4.31, 20.68], [15.24, 5.41, 21.5], [15.23, 3.21, 22.22], [15.23, 5.43, 23.8], [15.23, 3.24, 24.57], [17.13, 4.34, 25.33], [15.23, 3.26, 26.91], [17.13, 4.36, 27.63], [15.23, 5.46, 28.43], [17.14, 4.4, 30.08], [15.23, 5.5, 30.66], [5.28, 1.57, 16.1]]}, "notes_on_the_results": {"doubts": ["For F as an interstitial, at the boundary: its lowest form also has Si of the clean cell over 0.7 Å from any site, as when the guest pushes an atom aside or takes its place. Its routes don't pass that form, so its barriers assume equilibrium between the forms, and leaving it may take more."]}, "run_times": ["search for forms and paths on the learned potential PET-MAD, 2 runs (211 atoms): 37 to 1,846 s each on 16 vCPUs (AMD EPYC 9755, Intel Xeon).", "r²SCAN relaxations of forms, paths and saddles in the DFT code, 13 runs (211 atoms): 10 to 79 s each on one H100.", "force constants on the learned potential PET-MAD, from which DFT's optimiser starts, 7 runs (211 atoms): 125 to 211 s each on 8 vCPUs (AMD EPYC, AMD EPYC 9755, Intel Xeon).", "search for forms and paths on the learned potential PET-MAD, 19 runs (97 to 211 atoms): 1 to 619 s each on 8 vCPUs (AMD EPYC, AMD EPYC 9755, Intel Xeon).", "r²SCAN single point, with a search for lower electronic states, in the DFT code, 9 runs (210 to 211 atoms): 67 to 77 s each on one H100.", "PBEsol stresses of the perfect crystal, for its lattice, in the DFT code (3 atoms): 6 s on 16 vCPUs (AMD EPYC).", "PBEsol single point, with a search for lower electronic states, in the DFT code, 5 runs (210 to 211 atoms): 30 to 36 s each on one H100.", "RPBE stresses of the perfect crystal, for its lattice, in the DFT code (3 atoms): 6 s on 16 vCPUs (AMD EPYC).", "RPBE single point, with a search for lower electronic states, in the DFT code, 5 runs (210 to 211 atoms): 31 to 45 s each on one H100.", "r²SCAN relaxations of forms, paths and saddles in the DFT code, 9 runs (97 atoms): 71 to 2,772 s each on 8 vCPUs (AMD EPYC 9755, Intel Xeon).", "r²SCAN single point, with a search for lower electronic states, in the DFT code, 4 runs (96 to 97 atoms): 545 to 783 s each on 8 vCPUs (AMD EPYC 9755, Intel Xeon).", "PBEsol single point, with a search for lower electronic states, in the DFT code, 3 runs (96 to 97 atoms): 253 to 388 s each on 8 vCPUs (AMD EPYC, AMD EPYC 9755, Intel Xeon).", "RPBE single point, with a search for lower electronic states, in the DFT code, 3 runs (96 to 97 atoms): 268 to 414 s each on 8 vCPUs (AMD EPYC, Intel Xeon)."]}